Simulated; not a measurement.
{"formula": "Mg2InSbO6", "space_group": "R3", "property": "lattice thermal conductivity", "of": {"temperature_K": 300}, "method": {"name": "the phonons' Boltzmann equation with three-phonon, four-phonon and isotope scattering, and wave-like tunnelling between branches, on forces from r²SCAN", "program": "The DFT code, phono3py 4.13 and FourPhonon 1.3, with our own scripts for the force constants", "known_error": "In our test of r²SCAN near 300 K on 44 crystals that are bonded in three dimensions, it lay typically 13% above single crystals' measured values and 50% above polycrystals', and one in ten was off by a factor of 2."}, "notes": ["The conductivity is a mean over directions, for the perfect lattice as it is at 0 K, whether or not that survives to this temperature.", "The force constants were fitted to the forces in 142 randomly displaced supercells, with Born charges found by perturbation theory with r²SCAN.", "The strongest bonds set the cubic forces' share, which says little of a loosely held atom.", "The carriers' medians are weighted by the heat that each mode carries, and that of the free path needn't be the product of the other two. These medians follow whichever modes still carry the heat, so more scattering can raise them.", "Branches are counted from the lowest at each wavevector.", "The phonons' mesh has 1,089 wavevectors, and a listed mode's share of the heat is that of all its equivalent wavevectors together. The modes nearest Γ also stand for the longer waves that the mesh misses, so their shares, and those of the lowest frequencies, depend on the mesh.", "Tunnelling between branches is in the conductivity, and is left out of the shares of the heat and of the medians.", "The crystal is taken as perfectly ordered, and any mixing of its elements on one kind of site, as in a solid solution, would usually lower the conductivity, and greatly if their masses differ widely.", "Wavevectors q are in the reciprocal axes of the conventional cell.", "The values leave out spin–orbit coupling.", "The remaining notes are on the crystal's structure and ground state.", "The gap in r²SCAN is typically 20 to 30% too narrow, by our tests."], "values": {"conductivity_W_per_m_K": 12, "conductivity_by_axis_W_per_m_K": {"a": 11, "b": 11, "c": 12}, "isotopically_pure_conductivity_W_per_m_K": 12, "conductivity_in_100_nm_grains_W_per_m_K": 6.2, "conductivity_by_axis_within_one_100_nm_grain_W_per_m_K": {"a": 6.1, "b": 6.1, "c": 6.3}, "frequency_below_which_heat_is_carried_in_100_nm_grains_cm-1": {"50%": 94, "90%": 187}, "percent_of_heat_by_the_lowest_three_branches_in_100_nm_grains": 84, "lattice_thermal_diffusivity_mm2_per_s": 4.2, "isochoric_heat_capacity_MJ_per_m3_K": 2.75, "heat_carriers": {"median_free_path_nm": 79, "median_speed_km_per_s": 3.8, "median_lifetime_ps": 18, "percent_of_heat_capacity_that_carries_half_the_heat": 0.62}, "frequency_below_which_heat_is_carried_cm-1": {"50%": 71, "90%": 133}, "percent_of_heat_by_frequency_cm-1": {"0 to 40": 8, "40 to 60": 31, "60 to 80": 17, "80 to 100": 16, "100 to 120": 13, "120 to 140": 5, "140 to 160": 2, "160 to 180": 1, "180 to 200": 1, "over 200": 5}, "percent_of_heat_by_branch": {"1": 27, "2": 33, "3": 32, "4": 2, "5": 1, "6": 1, "7 to 30": 5}, "modes_that_carry_the_most_heat": [{"branch": 3, "at": "q = (1/11, 0, 0)", "equivalent_wavevectors": 6, "frequency_cm-1": 48, "speed_km_per_s": 7.0, "lifetime_ps": 56, "percent_of_heat": 8.0}, {"branch": 3, "at": "q = (0, 0, 1/3)", "equivalent_wavevectors": 2, "frequency_cm-1": 54, "speed_km_per_s": 6.6, "lifetime_ps": 77, "percent_of_heat": 4.5}, {"branch": 2, "at": "q = (1/11, 0, 1/3)", "equivalent_wavevectors": 6, "frequency_cm-1": 41, "speed_km_per_s": 3.9, "lifetime_ps": 94, "percent_of_heat": 4.2}, {"branch": 1, "at": "q = (0, 1/11, 1/3)", "equivalent_wavevectors": 6, "frequency_cm-1": 40, "speed_km_per_s": 3.8, "lifetime_ps": 80, "percent_of_heat": 3.4}, {"branch": 1, "at": "q = (1/11, 0, 0)", "equivalent_wavevectors": 6, "frequency_cm-1": 25, "speed_km_per_s": 3.8, "lifetime_ps": 76, "percent_of_heat": 3.2}, {"branch": 3, "at": "q = (1/11, 0, 1/3)", "equivalent_wavevectors": 6, "frequency_cm-1": 71, "speed_km_per_s": 6.5, "lifetime_ps": 22, "percent_of_heat": 2.8}, {"branch": 2, "at": "q = (1/11, 0, 0)", "equivalent_wavevectors": 6, "frequency_cm-1": 27, "speed_km_per_s": 4.0, "lifetime_ps": 57, "percent_of_heat": 2.7}, {"branch": 3, "at": "q = (1/11, 1/11, 0)", "equivalent_wavevectors": 6, "frequency_cm-1": 81, "speed_km_per_s": 6.6, "lifetime_ps": 22, "percent_of_heat": 2.2}], "heat_capacity_weighted_anharmonic_linewidth_percent_of_frequency": 1.2, "cubic_forces_at_classical_thermal_displacements_percent_of_harmonic": 14, "four_phonon_percent_of_heat_carrying_phonons_scattering": 3, "tunnelling_percent_of_conductivity": 2}, "structure": {"cell": {"a": 5.248, "c": 14.098}, "sites": [["Mg", "3a", 0, 0, 0], ["Mg", "3a", 0, 0, 0.4945], ["In", "3a", 0, 0, 0.2109], ["Sb", "3a", 0, 0, 0.7011], ["O", "9b", 0.0105, 0.7154, 0.6064], ["O", "9b", 0.0281, 0.345, 0.7673]], "relaxed_in": "r²SCAN", "starting_structure": "a calculated one, made by putting other elements into a structure from the Materials Project or the Crystallography Open Database and relaxing it with the learned potential PET-OMat"}, "ground_state": {"method": "r²SCAN", "program": "dft", "energy_above_hull_meV_per_atom": 0, "magnetic_order": "none"}, "notes_on_the_results": {"notes": ["The conductivity would be 3% higher without four-phonon scattering, and unchanged in the relaxation-time approximation.", "Our own correction for the longest sound waves, which phono3py's mesh samples poorly, gives 15% of the conductivity.", "The grains' walls are taken to scatter every phonon. The conductivity in grains includes 0.25 W/(m K) of tunnelling, which was calculated again with the walls' scattering added to the modes' widths. The values by axis within one grain include tunnelling.", "By the fitted force constants, the lowest optical mode at Γ is 170 cm⁻¹, moving the atoms mostly along c, with 57% of its kinetic energy on In, 18% on Sb, 13% on Mg and 12% on O; and the lowest mode of the waves that double the cell, at q = (0, 1/2, 1), is 112 cm⁻¹, with 61% of its kinetic energy on In, 20% on Sb and 12% on O. A mode can be low because its atoms are heavy, so these shares needn't show which atom is held most loosely.", "A separate calculation of its harmonic spectrum, by frozen waves, found no imaginary mode at its own wavevectors."]}, "run_times": {"this_property": ["Drawing of randomly displaced supercells: 2 s on 4 vCPUs (AMD EPYC).", "r²SCAN single point, 144 runs: from 9 s (30 atoms, 9 k-points) to 27 s (50 atoms, 2×2×2 k-mesh) on 4 vCPUs (AMD EPYC), summing to 42 min.", "r²SCAN single point, 2 runs (50 atoms, 12 k-points): 11 to 16 s each on 16 vCPUs (AMD EPYC).", "r²SCAN DFPT permittivity and Born charges with their ground state (10 atoms, 98 k-points, further k-points of its own for the field's response): 9 s on 16 vCPUs (AMD EPYC).", "phono3py and FourPhonon, phonon Boltzmann transport with three-phonon scattering and randomly sampled four-phonon processes, after a fit of force constants to given forces (10 atoms, 1,089 three-phonon q-points): 5.7 min on 16 vCPUs (AMD EPYC).", "Together these used 4.4 vCPU-hours."]}}